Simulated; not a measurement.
{"formula": "LiTlFe2Cl8", "space_group": "C2/m", "property": "altermagnetism and spin splitting", "method": {"name": "r²SCAN+U+rVV10 (U = 2.5 eV on Fe)", "program": "dft", "known_error": "Its classing of a given order agreed with a second analysis for all 137 antiferromagnets in our tests, so it is as sure as the calculated order and structure."}, "notes": ["These values belong to the calculated collinear order, which may well not be the real one, and another order would have others.", "In the calculated order, spins are opposed in all of the Fe–Fe pairs at 4.66 Å and in none at 5.23 Å. The real crystal's pattern can be another.", "The values leave out spin–orbit coupling.", "The remaining notes are on the crystal's structure and ground state.", "In our tests on five chlorides and bromides, the gap in r²SCAN with a U was up to 1.5 eV too narrow.", "r²SCAN+U+rVV10 can choose the wrong magnetic order, or give one to a crystal that really has none."], "values": {"is_altermagnet": false, "largest_spin_moment_within_a_sphere_μB": 3.89}, "structure": {"cell": {"a": 10.067, "b": 7.147, "c": 8.968, "beta": 98.89}, "sites": [["Li", "2a", 0, 0, 0], ["Tl", "2c", 0, 0, 0.5], ["Fe", "4i", 0.3955, 0, 0.2143], ["Cl", "4i", 0.2476, 0, 0.0073], ["Cl", "4i", 0.3142, 0, 0.4286], ["Cl", "8j", -0.0264, 0.2494, 0.7886]], "relaxed_in": "r²SCAN+U+rVV10 (U = 2.5 eV on Fe)", "starting_structure": "a calculated one from the Alexandria database"}, "ground_state": {"method": "r²SCAN+U+rVV10", "program": "dft", "energy_above_hull_meV_per_atom": 29, "magnetic_order": "antiferromagnetic"}, "notes_on_the_results": {"notes": ["It isn't an altermagnet, since a translation takes one spin's atoms to the other's, which makes the two spins' bands the same at every k-point. None of the orders that were searched is one."]}}